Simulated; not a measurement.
{"property": "how strain changes a hop's barrier", "host": "hcp Ru", "formula": "Ru", "defect": "Zr on a site of Ru paired with a vacancy of Ru", "symbol": "Zr_Ru–v_Ru", "method": "Plane-wave PAW DFT, in a supercell of 96 sites with 4×4×4 k-points, Methfessel–Paxton smearing of 0.2 eV and the defect's own symmetry, at 0 K and without vibrations, dispersion or spin–orbit coupling. The starts are the lowest form and the highest saddle of the lowest path for long-range travel that a search with elastic bands had found in r²SCAN, without strain and with an older build. That path keeps the vacancy within 3.8 Å of the guest. PBEsol relaxed the atoms to 0.005 eV/Å without strain, and to 0.01 at each strain of the series. The saddle, to twice those forces, came from a minimum-mode search on 2×2×2 k-points that tested its curvature and order once but not its ends, and was mostly followed by relaxations across that mode and our own Newton steps along it. r²SCAN and RPBE each moved the atoms again, without strain. Each method has its own lattice and elastic constants, and its cutoff's middle is 390 eV in PBEsol, 450 eV in r²SCAN and 390 eV in RPBE. Each relaxed cell was searched for lower electronic states of that symmetry. A strained one starts from the unstrained structure and magnetic order, so another form may come lower under strain. Dipoles come from the stress less the perfect supercell's, averaged over the defect's own symmetry.", "known_error": "This kind missed its check against measurements. The main methods missed five measured migration volumes, all small and four of them in metals, by 93% of their mean size on average, and one in its sign. PBEsol came within 15% on average of ten activation volumes of diffusion in Cu, Ag, Au and Al, but those are mostly the vacancy's formation. Five interstitials' anisotropies at rest in bcc metals came within 4% on average, though four were measured only as one range. No compound or saddle's anisotropy was checked. The k-mesh suits the barrier and the migration volume, in which its error mostly cancels, but is coarse for each state's own relaxation volume and dipole. ", "definitions": "Strain and stress are positive in tension. The conventional cell's a lies along x and its b in the plane of x and y, and tensors are listed as xx, yy, zz, yz, xz and xy. The elastic dipole is minus the formation energy's slope in the strain, with the atoms' chemical potentials fixed. The relaxation volume is that energy's slope in the pressure, where 1 Å³ is 6.24 meV/GPa. It's the crystal's change of volume at a fixed number of sites. An atom's listed neighbours are only its nearest, and may leave out bonds that are over about a tenth longer. So these volumes and the series leave out the new site that a vacancy's atom may take elsewhere, which its formation volume and enthalpy would include. The barrier is the saddle's energy over the lowest form's, which needn't lie beside it, and leaves out the defect's formation. The migration dipole is the saddle's less the mean over the lowest form's orientations, and a positive migration volume means that pressure raises the barrier. Under biaxial strain the crystal is a film on the named plane with a free face, and under uniaxial stress a bar along the named direction with free sides, both by linear elasticity. Slopes are for the printed orientation under each equivalent plane or direction. The series takes at each sign the one that lowers the energy most, as if the defect could turn, and does so for the form and the saddle separately, so it gives the easiest copy of this hop, which needn't be enough for long-range travel. The barrier's slopes hold only while a strain splits the lowest form's orientations by less than kT.", "notes": ["In this host the slopes under biaxial strain or uniaxial stress may depend on the k-mesh. In three of eight repeats on a finer k-mesh in non-cubic metals, a single defect's slope under biaxial strain or uniaxial stress moved by 12 to 17%, while its volume held.", "Another form lay within 0.15 eV of the lowest, and could fall below it under strain."], "host_crystal": {"space_group": "P6_3/mmc", "a_b_c_Å": {"PBEsol": [2.691, 2.691, 4.247], "r²SCAN": [2.704, 2.704, 4.262], "RPBE": [2.734, 2.734, 4.312]}, "volume_per_atom_Å3": {"PBEsol": 13.32, "r²SCAN": 13.49, "RPBE": 13.96}, "bulk_modulus_GPa": {"PBEsol": 347, "r²SCAN": 338, "RPBE": 296}, "elastic_constants_in_PBEsol_GPa": {"C11": 630, "C12": 203, "C13": 189, "C33": 711, "C44": 209, "C66": 214}}, "lowest_form": {"structure_in_PBEsol": {"point_group_within_0.04_Å": "m", "in_words": "One Zr has 11 Ru at 2.62 to 2.88 Å, and lies 0.29 Å from a site of Ru, which in the perfect crystal has 12 neighbours at a mean 2.66 Å. A site of Ru, which in the perfect crystal has 12 neighbours at a mean 2.66 Å, is empty, with 1 Zr at 2.35 Å and 11 Ru at 2.59 to 2.78 Å from its middle.", "nearest_atoms_Å": ["Zr -0.60 0.35 -0.94", "Ru 0.60 -1.86 3.05", "Ru 1.91 0.41 3.05", "Ru -0.77 2.06 1.03", "Ru -2.17 -0.36 1.03", "Ru -0.73 0.42 3.07", "Ru 0.65 -1.97 -1.21", "Ru 2.03 0.42 -1.21", "Ru 1.93 1.97 0.94", "Ru -0.74 -2.65 0.94", "Ru 1.94 -2.67 0.95", "Ru 3.28 -0.35 0.95", "Ru 0.64 2.80 -1.18", "Ru -2.10 -1.95 -1.18", "Ru 0.63 -0.36 -3.34", "Ru -2.10 2.78 -1.18", "Ru -3.46 0.43 -1.18", "Ru -0.73 1.98 -3.31", "Ru -2.08 -0.35 -3.31"]}, "Bader_charges_and_volumes_in_PBEsol": "Zr +1.44 e and 12.4 Å³", "elastic_dipole_eV": {"PBEsol": [4.3, 3.4, 5.8, 2.6, -4.4, -0.7], "r²SCAN": [5.1, 4.3, 6.6, 2.5, -4.4, -0.7], "RPBE": [4.8, 4.0, 6.3, 2.4, -4.1, -0.7]}, "relaxation_volume_Å3": {"PBEsol": 2.1, "r²SCAN": 2.5, "RPBE": 2.7}}, "saddle": {"structure_in_PBEsol": {"point_group_within_0.04_Å": "1", "in_words": "One Zr has 12 Ru at 2.64 to 2.81 Å, and lies on a site of Ru, which in the perfect crystal has 12 neighbours at a mean 2.66 Å. One Ru lies between the sites, with 4 Ru at 2.40 to 2.52 Å. A site of Ru, which in the perfect crystal has 12 neighbours at a mean 2.66 Å, is empty, with 1 Zr at 2.54 Å and 10 Ru at 2.58 to 2.89 Å from its middle. A site of Ru, which in the perfect crystal has 12 neighbours at a mean 2.66 Å, is empty, with 11 Ru at 2.56 to 2.86 Å from its middle.", "nearest_atoms_Å": ["Zr -1.46 -0.33 -1.54", "Ru 0.37 0.10 0.53", "Ru -1.64 1.41 0.56", "Ru 1.25 -0.28 2.75", "Ru 1.31 -0.28 -1.71", "Ru 2.60 -1.07 0.51", "Ru -0.07 2.07 -1.56", "Ru -0.09 2.02 2.59", "Ru -0.15 -2.56 2.60", "Ru 2.52 2.04 -1.60", "Ru -1.45 -0.26 2.60", "Ru 2.52 2.05 2.62", "Ru -2.88 -1.06 0.56", "Ru -0.10 -2.64 -1.63", "Ru 1.19 -3.36 0.52", "Ru 3.87 1.29 0.51", "Ru -0.13 3.62 0.52", "Ru 2.56 3.64 0.50", "Ru -1.51 -3.40 0.50", "Ru -2.84 -1.07 -3.77"]}, "Bader_charges_and_volumes_in_PBEsol": "Zr +1.41 e and 11.8 Å³; Ru -0.02 e and 16.2 Å³", "elastic_dipole_eV": {"PBEsol": [13.0, 5.5, 13.5, 2.7, -1.3, -3.4], "r²SCAN": [13.9, 7.0, 14.2, 2.6, -1.3, -3.0], "RPBE": [12.9, 6.2, 13.4, 2.4, -1.2, -3.0]}, "relaxation_volume_Å3": {"PBEsol": 4.9, "r²SCAN": 5.5, "RPBE": 5.8}}, "hop": {"largest_moves_between_its_ends": "Ru by (-1.3, -2.3, 0.1) Å", "barrier_eV": {"PBEsol": 2.66, "r²SCAN": 2.6, "RPBE": 2.38}, "migration_dipole_eV": {"PBEsol": [9.1, 1.6, 7.7, 2.7, -1.3, -3.4], "r²SCAN": [9.3, 2.3, 7.6, 2.6, -1.3, -3.0], "RPBE": [8.5, 1.8, 7.1, 2.4, -1.2, -3.0]}, "migration_volume_Å3": {"PBEsol": 2.8, "r²SCAN": 3.0, "RPBE": 3.1}, "slopes_of_the_barrier": {"meV_per_%_of_biaxial_strain": {"(0 0 1)": {"PBEsol": -66, "r²SCAN": -75, "RPBE": -66}}, "meV_per_%_of_strain_under_uniaxial_stress": {"[1 0 0]": {"PBEsol": -72, "r²SCAN": -72, "RPBE": -67}, "[1 1 0]": {"PBEsol": 37, "r²SCAN": 28, "RPBE": 29}, "[0 1 0]": {"PBEsol": -38, "r²SCAN": -39, "RPBE": -36}}}, "classical_rates_with_an_assumed_prefactor_of_1e13_per_s": {"at_400_°C": {"log10_of_hops_per_s": {"PBEsol": -6.9, "r²SCAN": -6.5, "RPBE": -4.8}, "factor_at_1_GPa_of_pressure": {"PBEsol": 0.74, "r²SCAN": 0.72, "RPBE": 0.72}, "range_of_the_methods_in_decades": 2.1}}}, "agreement_of_the_methods": "Each of the defect's volumes and slopes has 3 methods. Of the 7 that aren't close to zero, they agree on every sign, and their range is a median 12% of the largest size.", "series_in_PBEsol": {"hydrostatic_pressure": {"volume_change_%": [-1.5, 0.0, 1.5], "pressure_GPa": [5.41, 0.0, -5.01], "lowest_form": {"mean_distance_from_Zr_to_its_11_nearest_Ru_Å": [2.739, 2.756, 2.773], "mean_distance_from_an_empty_site_of_Ru_to_its_neighbours_Å": [2.631, 2.649, 2.667]}, "saddle": {"mean_distance_from_Zr_to_its_12_nearest_Ru_Å": [2.727, 2.743, 2.759], "mean_distance_from_an_empty_site_of_Ru_to_its_neighbours_less_any_that_has_left_its_site_Å": [2.669, 2.685, 2.702]}, "barrier_eV": [2.748, 2.656, 2.566]}, "biaxial_strain_on_(0 0 1)": {"strain_%": [-2.0, -1.0, 0.0, 1.0, 2.0], "stress_GPa": [-16.55, -7.79, 0.0, 6.87, 12.88], "volume_change_per_unit_strain": 1.47, "lowest_form": {"mean_distance_from_Zr_to_its_11_nearest_Ru_Å": [2.721, 2.738, 2.756, 2.775, 2.794], "mean_distance_from_an_empty_site_of_Ru_to_its_neighbours_Å": [2.617, 2.633, 2.649, 2.665, 2.682]}, "saddle": {"mean_distance_from_Zr_to_its_12_nearest_Ru_Å": [2.712, 2.727, 2.743, 2.759, 2.775], "mean_distance_from_an_empty_site_of_Ru_to_its_neighbours_less_any_that_has_left_its_site_Å": [2.659, 2.672, 2.685, 2.699, 2.713]}, "barrier_eV": [2.759, 2.715, 2.656, 2.583, 2.499]}, "uniaxial_stress_along_[1 0 0]_unless_another_is_named": {"strain_%": [-1.0, 0.0, 1.0], "stress_GPa": [-5.65, 0.0, 5.15], "volume_change_per_unit_strain": 0.54, "lowest_form": {"direction": ["[1 1 0]", null, "[1 0 0]"], "mean_distance_from_Zr_to_its_11_nearest_Ru_Å": [2.752, 2.756, 2.764], "mean_distance_from_an_empty_site_of_Ru_to_its_neighbours_Å": [2.642, 2.649, 2.655]}, "saddle": {"direction": ["[1 1 0]", null, "[1 0 0]"], "mean_distance_from_Zr_to_its_12_nearest_Ru_Å": [2.738, 2.743, 2.751], "mean_distance_from_an_empty_site_of_Ru_to_its_neighbours_less_any_that_has_left_its_site_Å": [2.681, 2.685, 2.691]}, "barrier_eV": [2.628, 2.656, 2.585]}}, "run_times": ["PBEsol relaxation and search for lower states of the perfect supercell, in the DFT code (96 atoms): 56 s on 32 vCPUs (AMD EPYC).", "PBEsol relaxation and search for lower states, in the DFT code (95 atoms): 507 s on 32 vCPUs (AMD EPYC).", "PBEsol relaxations and searches for lower states under strain of the perfect supercell, in the DFT code, 4 runs (96 atoms): 111 to 215 s each on 32 vCPUs (AMD EPYC).", "PBEsol relaxations and searches for lower states under strain, in the DFT code, 3 runs (95 atoms): 883 to 2,403 s each on 32 vCPUs (AMD EPYC).", "PBEsol saddle search, in the DFT code (95 atoms): 362 s on 32 vCPUs (AMD EPYC).", "PBEsol saddle search and search for lower states, in the DFT code (95 atoms): 620 s on 32 vCPUs (AMD EPYC).", "PBEsol saddle searches and searches for lower states under strain, in the DFT code, 3 runs (95 atoms): 962 to 2,556 s each on 32 vCPUs (AMD EPYC).", "r²SCAN relaxation and search for lower states of the perfect supercell, in the DFT code (96 atoms): 87 s on 32 vCPUs (AMD EPYC).", "r²SCAN relaxation and search for lower states, in the DFT code (95 atoms): 1,861 s on 32 vCPUs (Intel Xeon).", "r²SCAN saddle search and search for lower states, in the DFT code (95 atoms): 1,232 s on 32 vCPUs (AMD EPYC).", "RPBE relaxation and search for lower states of the perfect supercell, in the DFT code (96 atoms): 60 s on 32 vCPUs (AMD EPYC).", "RPBE relaxation and search for lower states, in the DFT code (95 atoms): 665 s on 32 vCPUs (AMD EPYC).", "RPBE saddle search and search for lower states, in the DFT code (95 atoms): 661 s on 32 vCPUs (Intel Xeon)."]}